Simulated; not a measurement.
{"formula": "VFe4Al3", "space_group": "P4/mmm", "property": "relaxed structure and formation energy", "method": {"name": "r²SCAN", "program": "dft", "known_error": "On magnetic metals in our tests, it missed measured formation enthalpies by 0.08 eV per atom and volumes by 2% on average. Its competing phases and elements may have used any of our builds. Put on one zero, their energies agreed within 0.13 meV per atom in nine of ten, but about one magnetic run in fifty ended in another state."}, "notes": ["A learned potential took the relaxation's first steps, and DFT finished it. No distortion of lower symmetry was looked for, except any that an order of spins or orbitals brings, so the crystal may be unstable against one.", "The hull is built from a list of measured and predicted phases of these elements, in the same method. Most of those were relaxed by a learned potential and then loosely by DFT, which in a few left the potential's cell as it was.", "In our tests the cohesive energies of 22 transition metals missed by 0.4 eV per atom on average, and a compound carries its elements' errors in proportion.", "The states at the Fermi level are averaged over about 0.1 eV.", "A label such as Fe1 counts that element's sites, in the structure's order.", "The formation energy is relative to bcc V, ferromagnetic bcc Fe and fcc Al.", "Our list of phases has no other structure of this formula, so none was compared.", "r²SCAN puts the magnetic metals Cr, Fe and Co too low in energy beside many of their compounds, so one that has been made can seem unstable, most of all where that element is among its competing phases. In our tests, the formation energies of CoSb, Co₂P, Zr₂Co, HfCo₂, FeGe, FeSi and Cr₃Si lay about 0.1 to 0.2 eV per atom above measured ones, but those of Pt's alloys with Cr or Fe (CrPt₃, FePt, FePt₃ and Fe₃Pt) lay about as far below.", "r²SCAN can give a metal moments that are too large, or that the real one lacks, and can choose the wrong order."], "caution": "Some of these results are doubtful; see the notes after them.", "structure": {"cell": {"a": 2.846, "c": 11.782}, "sites": [["V", "1a", 0, 0, 0], ["Fe", "2h", 0.5, 0.5, 0.1152], ["Fe", "2h", 0.5, 0.5, 0.3708], ["Al", "1b", 0, 0, 0.5], ["Al", "2g", 0, 0, 0.241]], "relaxed_in": "r²SCAN", "before_relaxation": {"source": "a calculated one from the Alexandria database", "space_group": "P4/mmm", "cell": {"a": 2.863, "c": 11.473}, "sites": [["V", "1a", 0, 0, 0], ["Fe", "2h", 0.5, 0.5, 0.1195], ["Fe", "2h", 0.5, 0.5, 0.3754], ["Al", "1b", 0, 0, 0.5], ["Al", "2g", 0, 0, 0.25]]}}, "values": {"formation_energy_eV_per_atom": -0.185, "energy_above_hull_meV_per_atom": 73, "cohesive_energy_eV_per_atom": 4.45, "band_gap_eV": 0.0, "states_at_fermi_level_per_eV_per_atom": 0.43, "unenhanced_sommerfeld_coefficient_mJ_per_K2_per_mol_of_atoms": 1.0, "density_g_per_cm3": 6.18, "volume_Å3_per_atom": 11.93, "magnetic_order": "antiferromagnetic", "kind_of_order_is_decided_in_this_method": true, "net_moment_μB_per_formula_unit": 0.0, "dimensions_of_bonding": 3, "is_polar": false, "nearest_neighbours_Å": {"V–Fe": 2.43, "Fe–Al": 2.5}, "neighbours": {"V": "8 Fe at 2.43 Å, 2 Al at 2.84 Å and 4 V at 2.85 Å", "Fe1": "4 V at 2.43 Å, 4 Al at 2.50 Å and 5 Fe (1 at 2.71 and 4 at 2.85 Å)", "Fe2": "8 Al (4 at 2.52 and 4 at 2.53 Å) and 4 Fe at 2.85 Å", "Al1": "8 Fe at 2.52 Å and 4 Al at 2.85 Å", "Al2": "8 Fe (4 at 2.50 and 4 at 2.53 Å), 1 V at 2.84 Å and 4 Al at 2.85 Å"}, "lowest_mixture_of_other_formulas": [{"formula": "Fe2Al", "space_group": "P-3m1", "share_of_atoms": 0.5, "formation_energy_eV_per_atom": -0.227, "structure_is_from": "Alexandria"}, {"formula": "Fe2VAl", "space_group": "Fm-3m", "share_of_atoms": 0.333, "formation_energy_eV_per_atom": -0.264, "structure_is_from": "the Materials Project"}, {"formula": "VAl3", "space_group": "I4/mmm", "share_of_atoms": 0.167, "formation_energy_eV_per_atom": -0.336, "structure_is_from": "the Materials Project"}], "energy_above_that_mixture_meV_per_atom": 73}, "notes_on_the_results": {"notes": ["In its magnetic order, a distortion strains the crystal by up to 0.9%, which is averaged out in the structure that is given."]}, "run_times": {"relaxation_and_ground_state": ["The learned potential PET-OMat, first guess at the structure, which DFT may not use (8 atoms): 7 s on 4 vCPUs (AMD EPYC).", "r²SCAN single point, 9 runs (spin-polarised): from 34 s (16 atoms, 200 k-points, light settings) to 2.9 min (8 atoms, 512 k-points, light settings) on 4 vCPUs (AMD EPYC), summing to 15 min.", "r²SCAN single point, 3 runs (16 atoms, 256 k-points, spin-polarised, light settings): 1.9 to 2.8 min each on 16 vCPUs (AMD EPYC), summing to 6.8 min.", "r²SCAN relaxation, 9 runs (spin-polarised): from 10 s (8 atoms, 392 k-points, 5 steps) to 52 s (16 atoms, 200 k-points, 9 steps) on 16 vCPUs (AMD EPYC), summing to 4.4 min.", "r²SCAN single point, 23 runs: from 7 s (8 atoms, 484 k-points, light settings) to 39 s (16 atoms, 242 k-points, spin-polarised, light settings) on 4 vCPUs (AMD EPYC), summing to 8.8 min.", "r²SCAN single point, 20 runs (16 atoms, spin-polarised): from 12 s (256 k-points, light settings) to 36 s (576 k-points) on 16 vCPUs (AMD EPYC), summing to 7.0 min.", "r²SCAN single point, with its SCF unconverged, 2 runs (16 atoms, 256 k-points, spin-polarised, light settings): 3.8 to 4.6 min each on 4 vCPUs (AMD EPYC).", "r²SCAN single point with band energies (16 atoms, 576 k-points, bands at 190 k-points, spin-polarised): 54 s on 16 vCPUs (AMD EPYC).", "Together these used 7.3 vCPU-hours."]}}